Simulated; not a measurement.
{"formula": "K2CuCr2O8·2H2O", "space_group": "P-1", "property": "refractive index and optical absorption", "method": {"name": "r²SCAN by independent particles, moved to HSE06's gap, without excitons, local fields, phonons or spin–orbit coupling", "program": "dft", "known_error": "We have no test on magnets, and in our tests on 54 other crystals with direct gaps over 1.2 eV, it missed the refractive index measured below the gap by 3% on average."}, "notes": ["The onsets share the error of HSE06's gap. In our tests on nine magnetic oxides of copper, HSE06's gap was always wider than the measured one, by 1.4 eV on average.", "The remaining notes are on the crystal's structure and ground state.", "r²SCAN can choose the wrong magnetic order, or give one to a crystal that really has none."], "caution": "Some of these results are doubtful; see the notes after them.", "values": {"refractive_index_at_long_wavelengths": 1.84, "electronic_permittivity": 3.39, "refractive_index_at_589_nm": 1.89, "refractive_index_at_589_nm_by_polarisation": {"at 36° from c": 1.86, "at 55° from c": 1.88, "at 35° from b": 1.92}, "birefringence_at_long_wavelengths": 0.05, "birefringence_at_589_nm": 0.062, "abbe_number": 26, "onset_of_direct_absorption_at_1_per_μm_eV": 3.82, "onset_above_band_gap_eV": 0.01, "onset_of_direct_absorption_at_10_per_μm_eV": 4.88, "direct_absorption_at_589_nm_per_μm": 0, "efficiency_of_an_ideal_solar_cell_0.5_μm_thick_by_direct_absorption_percent": 0.1}, "structure": {"cell": {"a": 5.794, "b": 6.215, "c": 7.365, "alpha": 110.48, "beta": 95.42, "gamma": 107.99}, "sites": [["K", "2i", 0.3488, 0.6998, 0.2411], ["Cu", "1a", 0, 0, 0], ["Cr", "2i", 0.3062, 0.6605, 0.7646], ["O", "2i", 0.0598, 0.9865, 0.2642], ["O", "2i", 0.0879, 0.7119, 0.8913], ["O", "2i", 0.2134, 0.3608, 0.6277], ["O", "2i", 0.3489, 0.8147, 0.6271], ["O", "2i", 0.433, 0.2596, 0.0783], ["H", "2i", 0.068, 0.14, 0.7097], ["H", "2i", 0.106, 0.142, 0.3827]], "relaxed_in": "r²SCAN", "starting_structure": "a calculated one from the Open Quantum Materials Database"}, "ground_state": {"method": "r²SCAN", "program": "dft", "energy_above_hull_meV_per_atom": 0, "magnetic_order": "antiferromagnetic"}, "notes_on_the_results": {"notes": ["Every transition is moved up by 2.28 eV, which makes the least direct gap 3.82 eV, as in HSE06. That is also its band gap, to within 0.02 eV.", "The transition across r²SCAN's least direct gap is forbidden or nearly so: its Kane energy 2|p|²/m is under 0.01 eV. The first transition at that point whose mean Kane energy is 1 eV or more lies 2.15 eV higher.", "Some polarisation reaches 1 per μm at 3.82 eV, but from 3.91 to 4.14 eV none does, and only at 4.70 eV do they all. The first polarisation lies at 31° from a and the last at 33° from b, 87° apart. In between, the strongest absorption falls back to 0.00 per μm, at 4.03 eV.", "Up to 11 eV, the mean ε₂, smoothed by 0.1 eV, has peaks of 2.3 at 5.3 eV, 4.1 at 6.1 eV, 3.5 at 7.4 eV and 4.5 at 9.2 eV.", "The shift exceeds the gap that it corrects, so the strength of the absorption near the edge is uncertain. Where that absorption is strong, the index is uncertain too, even at long wavelengths. In a magnet one shift for all transitions is crude, and those within an ion's own shell, which colour many such crystals, are missing.", "A weaker band lies below the main absorption, and the onset at 1 per μm may be either's.", "The remaining notes are on the crystal's structure and ground state.", "Without a U, the gap in r²SCAN of a compound with moments on an open d shell can be several times too narrow."]}, "run_times": {"this_property": ["HSE06 single point with band energies (38 atoms, 24 k-points, bands at 5 k-points, spin-polarised): 1.8 min on 32 vCPUs (Intel Xeon).", "r²SCAN single point with independent-particle optics (38 atoms, 105 k-points, 253 bands, k·p interpolation between the k-points, spin-polarised): 4.0 min on 16 vCPUs (Intel Xeon).", "r²SCAN single point with independent-particle optics (38 atoms, 105 k-points, 1 k-point for the optics, 72 empty bands, spin-polarised): 3.0 min on 16 vCPUs (Intel Xeon).", "Together these used 2.8 vCPU-hours."]}}